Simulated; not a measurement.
{"formula": "CaY2Pd9", "space_group": "P4/mmm", "property": "optical response and colour of a metal", "method": {"name": "r²SCAN", "program": "dft", "known_error": "In our tests on 21 metals, its reflectance near 633 nm missed the measured one by 4 percentage points in the median, but by 19 to 28 in copper, TiN and AuAl₂, and in an earlier test by 38 in VN."}, "notes": ["The spectrum is that of independent particles, without local fields or spin–orbit coupling. The free electrons' damping isn't calculated, but taken as 0.1 eV. The transitions between bands are smeared by 0.1 eV, and their lifetimes, which would smooth peaks and dips, are left out.", "A reflectance is a flat surface's at normal incidence, and the colour is that of its mirror reflection in daylight. They and ε are means over polarisations. The film is free-standing and has that mean ε, and the sunlight is AM1.5G. The sphere is far smaller than the wavelength, and a value for a range is a mean over photon energy. The dip is the lowest clear local minimum from 390 to 750 nm, and its place is only rough.", "The lowest plasmon is taken as the first energy at which ε₁ rises through zero with an ε₂ under 2, or under 5 if that zero is sharp. The strongest peak of energy loss can lie far higher. Over 8 eV ε₁ often grazes zero, so the plasmon can be many eV wide, and another zero could have counted. Its energy hasn't been tested against measurement."], "values": {"unscreened_plasma_energy_of_free_electrons_eV": 4.19, "polarisation_of_plasmon_and_onset": "none, as they are those of the mean ε", "lowest_plasmon_eV": 9.3, "interband_onset_eV": null, "reflectance_percent": {"450 nm": 52, "550 nm": 49, "633 nm": 41, "650 nm": 41}, "permittivity_at_633_nm": {"ε1": 9.8, "ε2": 13}, "dip_in_reflectance": {"wavelength_nm": 650, "reflectance_percent": 41}, "interband_ε2": {"0.5 eV": 17, "0.75 eV": 5.3, "1 eV": 5.9, "1.25 eV": 17, "1.5 eV": 16, "2 eV": 13, "3 eV": 19, "5 eV": 9.5}, "colour_CIELAB": {"L*": 75, "a*": -5, "b*": -6, "C*": 8}, "sunlight_absorbed_by_an_opaque_piece_percent": 50, "daylight_through_a_10_nm_film_percent": 23, "width_of_hyperbolic_range_eV": 0.0, "absorption_of_a_small_sphere_in_water_um2_per_um3": {"400 to 700 nm": 11, "700 to 1350 nm": 6.7}, "mean_interband_ε2_from_800_to_2500_nm": 11}, "structure": {"cell": {"a": 4.099, "c": 12.257}, "sites": [["Ca", "1a", 0, 0, 0], ["Y", "2g", 0, 0, 0.3323], ["Pd", "1c", 0.5, 0.5, 0], ["Pd", "2e", 0, 0.5, 0.5], ["Pd", "2h", 0.5, 0.5, 0.3341], ["Pd", "4i", 0, 0.5, 0.1685]], "relaxed_in": "r²SCAN", "starting_structure": "a calculated one from the Alexandria database"}, "ground_state": {"method": "r²SCAN", "program": "dft", "energy_above_hull_meV_per_atom": 18, "magnetic_order": "none"}, "notes_on_the_results": {"notes": ["The mean ε₁ first rises through zero at 0.95 eV, but with an ε₂ of 6.9 that is too damped to count as a plasmon. The lowest zero that is sharp, or has little loss, is the plasmon at 9.30 eV.", "Up to 8 eV, the mean ε₂ of the transitions between bands has local peaks of 19 at 1.4 eV and 23 at 2.4 eV. It is already over 1 at 0.3 eV, the lowest energy that is looked at, so no onset is given. A clear window, in which it stays under 1 just above the plasmon, is looked for only where the plasmon lies under 5 eV.", "Between 0.5 and 5 eV, a small sphere of it in water absorbs with its most prominent peak at 0.91 eV, where its cross-section for each volume is 14 μm² per μm³ and ε is −2.7 + 6.7i for the polarisation that absorbs most. By 5 eV that cross-section has risen further, to 56. The sphere's plasmon needs ε₁ near −3.5 and a small ε₂.", "From 3.51 eV to 3.75 eV, ε₁ is negative for one polarisation and positive for another, and that is the widest of several such stretches. But to count as hyperbolic it has to be larger in size than ε₂ in both, and no such range is 0.05 eV wide. Within that stretch it comes nearest at 3.57 eV, where ε is −0.49 + 11i across c and 0.50 + 11i along c."]}, "run_times": {"this_property": ["r²SCAN single point with independent-particle optics (12 atoms, 288 k-points, 221 bands, k·p interpolation between the k-points): 7.6 min on 4 vCPUs (Intel Xeon)."]}}